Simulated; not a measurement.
{"formula": "YCuSnS3", "space_group": "Cmcm", "property": "effective masses", "method": {"name": "r²SCAN without spin–orbit coupling or phonons, as the bare bands' conductivity masses, averaged over each edge's carriers at 300 K", "program": "The DFT code and BoltzTraP2 26.3.1", "known_error": "In our tests against HSE06 with spin–orbit coupling, r²SCAN's mean masses were 8% off for the electrons of 12 semiconductors and 13% off for the holes of nine, which were mostly too light."}, "notes": ["A carrier's mass is the harmonic mean over directions.", "The distance to the next band is the least at one k-point, among the states within 0.1 eV of the edge.", "Spin–orbit coupling on its heavy atoms can change the masses markedly.", "Coordinates of k are in the reciprocal axes of the conventional cell.", "The remaining notes are on the crystal's structure and ground state.", "r²SCAN puts Cu's and Ag's filled d levels too high, so such a compound's gap is typically 0.6 to 1.1 eV too narrow, and can close."], "structure": {"cell": {"a": 3.881, "b": 12.822, "c": 10.235}, "sites": [["Y", "4a", 0, 0, 0], ["Cu", "4c", 0, 0.4719, 0.25], ["Sn", "4c", 0, 0.7569, 0.25], ["S", "4c", 0, 0.0794, 0.25], ["S", "8f", 0, 0.361, 0.0722]], "relaxed_in": "r²SCAN", "starting_structure": "a calculated one from the Open Quantum Materials Database"}, "values": {"electron_mass_mₑ": 0.63, "electron_masses_by_direction_mₑ": {"along a": 0.47, "along b": 0.51, "along c": 1.6}, "electron_density_of_states_mass_mₑ": 2.7, "effective_density_of_conduction_states_at_300_K_per_cm3": 1.1e+20, "conduction_bottom_at": "zone-boundary point k = (0.5, 0.5, 0)", "distance_to_the_next_conduction_band_eV": 0.19, "hole_mass_mₑ": 0.97, "hole_masses_by_direction_mₑ": {"along b": 0.59, "along a": 0.93, "along c": 2.9}, "hole_density_of_states_mass_mₑ": 0.97, "effective_density_of_valence_states_at_300_K_per_cm3": 2.4e+19, "valence_top_at": "Γ", "distance_to_the_next_valence_band_eV": 0.07}, "ground_state": {"method": "r²SCAN", "program": "dft", "energy_above_hull_meV_per_atom": 50, "magnetic_order": "none"}, "run_times": {"this_property": ["r²SCAN single point with band energies (12 atoms, 48 k-points, bands at 50 k-points): 16 s on 4 vCPUs (AMD EPYC).", "r²SCAN single point with band energies, 5 runs (12 atoms, 48 k-points): from 10 s (bands at 257 k-points) to 16 s (bands at 320 k-points) on 16 vCPUs (AMD EPYC), summing to 63 s.", "BoltzTraP2, band interpolation and Boltzmann transport (12 atoms, 6 bands, 769 irreducible k-points): 29 s on 4 vCPUs (AMD EPYC).", "Together these used 20 vCPU-minutes."]}}